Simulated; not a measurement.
{"formula": "MnNi7As2", "space_group": "I4/mmm", "property": "altermagnetism and spin splitting", "method": {"name": "r²SCAN", "program": "dft", "known_error": "Its classing of a given order agreed with a second analysis for all 137 antiferromagnets in our tests, so it is as sure as the calculated order and structure."}, "notes": ["The remaining notes are on the crystal's structure and ground state.", "r²SCAN can give a metal moments that are too large, or that the real one lacks, and can choose the wrong order."], "structure": {"cell": {"a": 3.624, "c": 18.891}, "sites": [["Mn", "2a", 0, 0, 0], ["Ni", "2b", 0, 0, 0.5], ["Ni", "4d", 0, 0.5, 0.25], ["Ni", "8g", 0, 0.5, 0.0932], ["As", "4e", 0, 0, 0.3293]], "relaxed_in": "r²SCAN", "starting_structure": "a calculated one from the Alexandria database"}, "values": {"is_altermagnet": false, "largest_spin_moment_within_a_sphere_μB": 3.68}, "ground_state": {"method": "r²SCAN", "program": "dft", "energy_above_hull_meV_per_atom": 49, "magnetic_order": "antiferromagnetic"}, "notes_on_the_results": {"notes": ["In the calculated order, spins are parallel out to 8.10 Å, and opposed in all of the Mn–Mn pairs at 9.79 Å and in none at 10.25 Å. The real crystal's pattern can be another.", "It isn't an altermagnet, since a translation takes one spin's atoms to the other's, which makes the two spins' bands the same at every k-point. None of the orders that were searched is one."]}}